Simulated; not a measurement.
{"formula": "Cu2CdSiS4", "space_group": "Pmn2_1", "property": "relaxed structure and ground state", "method": {"name": "PBEsol", "program": "dft", "in_general": "The crystal is relaxed with density functional theory in a plane-wave PAW code, using PBEsol, a GGA functional, with spin. DFT starts from a learned potential's guess (PET-MAD or PET-OMat) where that lies near the starting structure, and from the starting structure too where the guess goes far. A few collinear magnetic orders are tried wherever a moment survives, and the relaxation keeps the starting symmetry unless such an order lowers it. All this is at 0 K, for perfectly ordered crystals, without zero-point energy, spin–orbit coupling, a Hubbard U or long-range dispersion forces."}, "structure": {"cell": {"a": 7.543, "b": 6.391, "c": 6.19}, "sites": [["Cu", "4b", 0.2483, 0.1747, 0], ["Cd", "2a", 0, 0.3476, 0.4976], ["Si", "2a", 0, 0.6802, 0.9932], ["S", "2a", 0, 0.3548, 0.904], ["S", "2a", 0, 0.7095, 0.3396], ["S", "4b", 0.2259, 0.8426, 0.8641]], "relaxed_in": "PBEsol", "starting_structure": "a calculated one from the Materials Project", "before_relaxation": {"space_group": "Pmn2_1", "cell": {"a": 7.661, "b": 6.495, "c": 6.284}, "sites": [["Cu", "4b", 0.2482, 0.1756, 0], ["Cd", "2a", 0, 0.349, 0.497], ["Si", "2a", 0, 0.6812, 0.993], ["S", "2a", 0, 0.3594, 0.9047], ["S", "2a", 0, 0.7099, 0.3356], ["S", "4b", 0.2239, 0.8411, 0.8655]]}}, "values": {"volume_Å3_per_atom": 18.65, "density_g_per_cm3": 4.4, "formation_energy_eV_per_atom": -0.548, "band_gap_eV": 1.07, "least_direct_gap_eV": 1.07, "magnetic_order": "none"}, "notes_on_the_results": {"notes": ["Relaxed Cu₂CdSiS₄: space group Pmn2_1, 16 atoms in the primitive cell, 18.65 Å³ per atom, 4.40 g/cm³", "Neighbours: Cu has 4 S at 2.26 to 2.29 Å [CuS₄ tetrahedron, angles 102 to 114°]. Cd has 4 S (1 at 2.51, 1 at 2.52 and 2 at 2.54 Å) [CdS₄ tetrahedron]. Si has 4 S at 2.15 Å [SiS₄ tetrahedron, angles 105 to 112°]. S1 has 1 Si at 2.15 Å, 2 Cu at 2.28 Å and 1 Cd at 2.52 Å. S2 has 1 Si at 2.15 Å, 2 Cu at 2.27 Å and 1 Cd at 2.51 Å. S3 has 1 Si at 2.15 Å, 2 Cu at 2.26 and 2.29 Å and 1 Cd at 2.54 Å. The shortest Cu–Cd distance is 3.60 Å, Cu–Si 3.67 Å, Cd–Si 3.73 Å and Cu–Cu 3.75 Å.", "Formation energy: −0.548 eV per atom, from fcc Cu (space group Fm-3m), hcp Cd (space group P6_3/mmc), Si (space group Fd-3m) and orthorhombic S₈ (space group Fddd).", "Magnetism: no moments survive from a start with parallel spins.", "Band gap (PBEsol): 1.07 eV, direct, at Γ."]}, "run_times": {"this_calculation": ["PBEsol single point, 2 runs (16 atoms): 15 s (36 k-points, spin-polarised) and 21 s (150 k-points) on 4 vCPUs (AMD EPYC).", "PBEsol relaxation (16 atoms, 72 k-points, 5 steps): 24 s on 4 vCPUs (AMD EPYC).", "PBEsol single point with band energies, 2 runs (16 atoms, 36 k-points): 8 s (bands at 4 k-points) and 26 s (bands at 72 k-points) on 4 vCPUs (AMD EPYC).", "Together these used 6.3 vCPU-minutes."]}}